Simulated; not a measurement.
{"material": "amorphous SiO₂/largely crystalline HfO₂ with an oxide layer of 75% Gd and 25% Sr", "family": "dipole layers between amorphous silica and largely crystalline hafnia", "design": {"dopant": "Sr", "codopant": "Gd", "share": 75}, "added_cations_1e14_per_cm2": {"Gd": 5.44, "Sr": 1.81}, "method": "Learned potentials made this structure. NEP89 quenched the two films, and PET-MAD relaxed them, and then, with every mass set to 25 u, melted the middle of the stack at 5000 K, held it at 3200 K for 4.5 ps, cooled it to 1400 K in 9 ps and then to 100 K, and relaxed it. r²SCAN in VASP at 420 eV (PAW, Γ point, dipole correction) then relaxed it for up to 12 steps, towards 0.12 eV/Å. Atoms tagged 0 stayed where the potentials put them, and those tagged 2 moved as one body. A threshold shift is the vacuum step of a blank, which is the same stack with a layer of HfO₂, less this stack's. The learned potential is poor for open 4f shells, so it melted Y in place of Gd, and only the DFT relaxation tells the two apart. There Gd is trivalent, with its 4f electrons held in the core, so their levels are left out of the gap. Our DFT code has no PAW file of Eu, Gd or Yb with 4f in the core, so VASP calculated these cells. The undoped ones are our DFT code's.", "check_against_measurements": "This method missed its check: for six elements, differences between mean shifts were 0.32 V off, where 0.25 was allowed and predicting no change gives 0.44. That supports a large change's direction, and not its size. The other quantities are unchecked. Measured with Gd alone, in other stacks: about −0.35 V from a cap of unknown dose, though +0.11 V without the gate's silicon overlayer (Caraveo-Frescas et al., Applied Physics Letters, 2012). Measured with Sr alone, in other stacks: the most negative of five caps of unknown dose (Kirsch et al., Applied Physics Letters, 2008), whose shifts were 0.25 to 0.6 V in size (Sivasubramani et al., VLSI Symposium 2007).", "limits": "There is no silicon channel, gate metal or fixed charge, and the layer was put at the interface by hand. The potentials have no explicit long-range electrostatics. PET-MAD's energies favour large dipoles more than r²SCAN's do, so it probably exaggerates differences between layers. The slab's free faces can set its gap. The melt's height is fixed by an assumed volume for each oxide, which the added thickness mostly repeats.", "note": "This is one small glass. Its step scatters from glass to glass by 0.6 to 1.2 V, depending on the layer, so only the mean of many is a prediction. A state's shares are of its weight inside VASP's PAW spheres, and another division would give other shares.", "zero_of_the_shifts": "The blank only adds HfO₂ to HfO₂, which should shift nothing, yet its vacuum step lies 0.26 ± 0.05 V from that of the stack with no layer, for an unknown cause. So the zero of these shifts is unsure by about that much, and those from the blank were mostly more negative than the measured ones.", "threshold_shift_of_all_cells_V": {"mean": -0.618, "standard_error": 0.074, "cells": 128, "mean_from_the_stack_with_no_layer": -0.353}, "r2SCAN": {"vacuum_step_hafnia_less_silica_eV": -0.804, "slab_gap_eV": 3.633, "highest_filled_state_shares": {"O": 0.91, "Si": 0.0, "Hf": 0.01, "Sr": 0.0, "Gd": 0.08}, "lowest_empty_state_shares": {"O": 0.14, "Si": 0.0, "Hf": 0.86, "Sr": 0.0, "Gd": 0.0}, "threshold_shift_V": -1.581, "largest_force_left_eV_per_angstrom": 0.106, "dopants": {"Gd": {"effective_coordination_number": 5.84, "oxygen_bond_angstrom": 2.31, "share_of_its_oxygens_on_Si": 0.45, "share_of_its_oxygens_on_Hf": 0.45}, "Sr": {"effective_coordination_number": 3.47, "oxygen_bond_angstrom": 2.411, "share_of_its_oxygens_on_Si": 0.5, "share_of_its_oxygens_on_Hf": 0.25}}, "Si_O_Si_bridges": 43, "oxygens_on_one_Si": 10, "O_O_bonds": 0}, "structure_from_the_learned_potentials": {"cell_angstrom": [10.5, 10.5, 29.0], "elements": "O Si Si Si O O O Si O O O Si Si O Si O Si Si Si O Si O O Si O O O Si Si O O O O O Si O O Si O O Si O O O O Si O O Si O O O O Si O Si O O O Si Si O O Si O O O O O O O O Hf O O Hf O O O O Hf O O Hf Hf O Hf O O O Hf O Hf O O O O O Hf O Hf O O O Hf O O Hf O O Hf Hf O O Hf O O O O Hf Hf O O O O Hf O Hf O O Hf O O O Hf O O O Hf O Hf O O Hf O O O Sr O Gd Gd Gd O O O Gd O O Gd Sr O O Gd", "tags": "1110001111100100011011100101100111000101100000110010101100000111001000012121221112122112221111122121211122121111212222112211112222121122222211211111111111111111111", "positions_angstrom": [[6.182, 3.395, 14.133], [6.518, 6.133, 11.322], [5.397, 5.725, 9.28], [1.159, 3.825, 5.823], [6.919, 7.622, 5.839], [6.469, 1.469, 6.06], [10.321, 4.289, 9.822], [10.312, 4.272, 11.422], [2.386, 0.963, 12.671], [9.604, 0.424, 12.669], [5.041, 6.542, 10.67], [8.874, 3.632, 6.148], [10.361, 4.846, 8.324], [7.007, 1.86, 20.316], [3.841, 4.795, 5.627], [1.033, 4.197, 7.41], [7.846, 0.888, 6.737], [7.229, 0.815, 9.83], [4.633, 10.035, 9.777], [4.77, 3.497, 5.228], [10.196, 5.256, 13.536], [9.97, 0.875, 9.94], [2.001, 8.842, 12.734], [8.081, 8.376, 6.722], [1.217, 0.791, 8.06], [9.099, 5.01, 12.25], [1.856, 8.238, 7.24], [6.296, 5.017, 14.388], [0.581, 10.435, 9.273], [8.982, 2.022, 6.442], [10.392, 9.069, 8.692], [7.693, 5.294, 15.211], [5.584, 8.76, 9.632], [8.703, 9.069, 14.656], [2.26, 1.358, 6.957], [3.602, 4.779, 7.226], [3.718, 9.927, 8.45], [9.455, 1.368, 11.385], [2.317, 4.683, 5.034], [7.895, 1.793, 10.947], [6.265, 1.963, 14.907], [7.567, 8.204, 8.282], [1.594, 2.268, 5.808], [10.159, 4.002, 5.197], [4.715, 6.122, 5.305], [6.066, 3.047, 6.111], [4.345, 4.442, 9.509], [5.607, 0.873, 9.79], [0.318, 7.854, 7.716], [0.245, 6.421, 8.49], [1.604, 10.073, 10.424], [8.157, 9.908, 6.181], [7.712, 9.863, 10.457], [4.162, 3.597, 8.168], [10.315, 2.683, 11.817], [7.145, 8.485, 9.803], [7.372, 3.883, 5.586], [3.384, 2.216, 7.769], [7.768, 0.681, 8.323], [3.17, 9.232, 7.074], [5.41, 7.195, 6.315], [6.856, 5.229, 9.949], [7.444, 7.495, 11.076], [2.432, 10.079, 11.833], [5.585, 6.609, 7.83], [2.811, 0.039, 6.18], [3.966, 9.959, 11.224], [9.612, 7.793, 6.595], [8.996, 4.578, 7.471], [4.389, 8.449, 6.383], [5.712, 3.369, 7.683], [5.063, 5.544, 15.232], [4.207, 0.047, 23.537], [1.801, 3.648, 18.252], [5.68, 0.048, 22.152], [3.292, 0.016, 19.777], [2.915, 8.805, 23.909], [8.2, 7.046, 21.958], [10.258, 1.743, 16.61], [7.296, 8.818, 20.043], [0.52, 1.768, 18.527], [8.203, 3.547, 21.959], [1.956, 6.958, 18.21], [4.207, 3.548, 23.54], [6.792, 5.3, 22.444], [1.371, 0.055, 14.995], [0.456, 5.365, 18.658], [5.675, 7.049, 22.15], [0.108, 1.797, 23.96], [0.108, 8.799, 23.962], [5.696, 1.882, 18.239], [10.459, 8.599, 16.501], [8.396, 3.498, 19.856], [9.601, 1.804, 20.089], [1.821, 5.32, 20.32], [2.954, 0.048, 21.951], [5.355, 8.796, 23.965], [10.029, 7.474, 19.085], [9.459, 3.547, 23.54], [7.366, 6.596, 18.182], [1.541, 5.302, 22.438], [1.832, 1.829, 20.258], [9.874, 10.273, 18.62], [9.524, 5.229, 20.138], [1.545, 1.8, 22.437], [0.423, 7.051, 22.147], [2.53, 2.616, 14.872], [6.795, 1.798, 22.445], [4.321, 1.836, 19.786], [7.395, 0.692, 18.128], [5.926, 8.728, 18.38], [8.362, 6.882, 19.879], [5.679, 3.549, 22.153], [6.985, 5.22, 20.324], [1.544, 8.8, 22.435], [0.428, 0.049, 22.146], [0.106, 5.299, 23.962], [5.353, 5.299, 23.966], [4.784, 7.044, 18.226], [3.147, 3.578, 19.789], [9.457, 7.048, 23.54], [8.205, 0.042, 21.959], [4.338, 5.319, 20.078], [7.219, 8.836, 16.907], [10.196, 3.965, 14.527], [8.32, 0.266, 19.845], [2.952, 3.55, 21.956], [9.462, 0.046, 23.539], [8.166, 5.3, 23.913], [8.168, 1.8, 23.914], [0.834, 8.782, 18.259], [2.912, 5.304, 23.909], [1.838, 8.802, 20.236], [4.827, 10.426, 18.185], [6.793, 8.798, 22.443], [2.948, 7.057, 21.954], [0.427, 3.55, 22.147], [2.916, 1.801, 23.908], [4.204, 7.05, 23.538], [5.356, 1.798, 23.966], [3.246, 7.081, 19.819], [9.835, 3.525, 18.408], [8.166, 8.797, 23.916], [5.79, 5.276, 18.632], [10.198, 6.677, 14.233], [0.946, 4.933, 12.411], [5.261, 1.944, 16.228], [3.176, 4.463, 16.077], [9.978, 5.616, 16.949], [0.674, 1.925, 14.073], [0.38, 8.848, 14.182], [3.431, 0.786, 14.716], [4.392, 8.782, 20.048], [4.534, 3.739, 18.124], [1.956, 0.092, 18.235], [8.634, 7.168, 16.078], [7.134, 3.59, 18.18], [5.659, 0.765, 13.996], [8.78, 10.447, 16.442], [7.312, 9.812, 12.986], [7.808, 1.746, 15.377], [6.44, 5.715, 12.856], [8.943, 3.659, 16.345]]}, "structure_after_r2SCAN": {"cell_angstrom": [10.5, 10.5, 29.0], "elements": "O Si Si Si O O O Si O O O Si Si O Si O Si Si Si O Si O O Si O O O Si Si O O O O O Si O O Si O O Si O O O O Si O O Si O O O O Si O Si O O O Si Si O O Si O O O O O O O O Hf O O Hf O O O O Hf O O Hf Hf O Hf O O O Hf O Hf O O O O O Hf O Hf O O O Hf O O Hf O O Hf Hf O O Hf O O O O Hf Hf O O O O Hf O Hf O O Hf O O O Hf O O O Hf O Hf O O Hf O O O Sr O Gd Gd Gd O O O Gd O O Gd Sr O O Gd", "tags": "1110001111100100011011100101100111000101100000110010101100000111001000012121221112122112221111122121211122121111212222112211112222121122222211211111111111111111111", "positions_angstrom": [[5.871, 3.612, 14.001], [6.435, 6.224, 11.292], [5.354, 5.746, 9.264], [1.159, 3.825, 5.823], [6.919, 7.622, 5.839], [6.469, 1.469, 6.06], [10.284, 4.26, 9.801], [10.18, 4.319, 11.391], [2.311, 1.063, 12.674], [9.556, 0.423, 12.622], [4.972, 6.63, 10.595], [8.874, 3.632, 6.148], [10.361, 4.846, 8.324], [6.69, 2.157, 20.114], [3.841, 4.795, 5.627], [1.033, 4.197, 7.41], [7.846, 0.888, 6.737], [7.207, 0.852, 9.81], [4.613, 10.079, 9.78], [4.77, 3.497, 5.228], [10.006, 5.45, 13.422], [9.976, 0.92, 9.928], [1.996, 8.946, 12.785], [8.081, 8.376, 6.722], [1.217, 0.791, 8.06], [8.922, 5.062, 12.148], [1.856, 8.238, 7.24], [6.029, 5.212, 14.322], [0.576, 10.446, 9.277], [8.982, 2.022, 6.442], [10.392, 9.069, 8.692], [7.435, 5.473, 15.109], [5.599, 8.835, 9.639], [8.36, 9.25, 14.511], [2.26, 1.358, 6.957], [3.602, 4.779, 7.226], [3.718, 9.927, 8.45], [9.422, 1.396, 11.362], [2.317, 4.683, 5.034], [7.869, 1.837, 10.919], [6.034, 2.181, 14.755], [7.567, 8.204, 8.282], [1.594, 2.268, 5.808], [10.159, 4.002, 5.197], [4.715, 6.122, 5.305], [6.066, 3.047, 6.111], [4.325, 4.449, 9.504], [5.588, 0.921, 9.768], [0.318, 7.854, 7.716], [0.245, 6.421, 8.49], [1.594, 10.103, 10.439], [8.157, 9.908, 6.181], [7.718, 9.913, 10.446], [4.162, 3.597, 8.168], [10.206, 2.745, 11.841], [7.155, 8.533, 9.791], [7.372, 3.883, 5.586], [3.384, 2.216, 7.769], [7.768, 0.681, 8.323], [3.17, 9.232, 7.074], [5.41, 7.195, 6.315], [6.794, 5.263, 9.97], [7.417, 7.537, 11.053], [2.417, 10.17, 11.861], [5.585, 6.609, 7.83], [2.811, 0.039, 6.18], [3.953, 10.036, 11.234], [9.612, 7.793, 6.595], [8.996, 4.578, 7.471], [4.389, 8.449, 6.383], [5.712, 3.369, 7.683], [4.823, 5.775, 15.184], [3.912, 0.358, 23.326], [1.521, 3.984, 18.07], [5.385, 0.359, 21.941], [3.009, 0.299, 19.589], [2.62, 9.115, 23.698], [7.905, 7.357, 21.746], [10.042, 2.004, 16.444], [6.995, 9.126, 19.853], [0.223, 2.029, 18.386], [7.908, 3.858, 21.748], [1.64, 7.258, 18.029], [3.912, 3.858, 23.328], [6.497, 5.611, 22.232], [1.156, 0.2, 14.993], [0.164, 5.656, 18.493], [5.38, 7.359, 21.938], [-0.187, 2.108, 23.749], [-0.187, 9.109, 23.751], [5.43, 2.175, 18.123], [10.139, 8.857, 16.344], [8.104, 3.8, 19.673], [9.279, 2.092, 19.92], [1.521, 5.636, 20.132], [2.659, 0.359, 21.74], [5.06, 9.107, 23.754], [9.71, 7.808, 18.918], [9.164, 3.858, 23.329], [7.014, 6.931, 18.014], [1.246, 5.612, 22.227], [1.518, 2.144, 20.054], [9.606, 10.572, 18.468], [9.199, 5.54, 19.919], [1.25, 2.11, 22.225], [0.128, 7.361, 21.936], [2.367, 2.75, 14.919], [6.5, 2.108, 22.234], [4.0, 2.123, 19.616], [7.16, 1.055, 17.934], [5.607, 8.975, 18.226], [8.054, 7.186, 19.688], [5.384, 3.859, 21.942], [6.675, 5.533, 20.126], [1.249, 9.111, 22.224], [0.134, 0.36, 21.935], [-0.189, 5.61, 23.751], [5.058, 5.61, 23.754], [4.443, 7.319, 18.034], [2.854, 3.871, 19.593], [9.162, 7.359, 23.328], [7.91, 0.352, 21.748], [4.029, 5.608, 19.871], [6.85, 9.158, 16.74], [10.073, 4.223, 14.478], [8.024, 0.568, 19.648], [2.657, 3.861, 21.744], [9.167, 0.356, 23.328], [7.871, 5.611, 23.702], [7.873, 2.111, 23.703], [0.534, 9.072, 18.077], [2.617, 5.614, 23.698], [1.542, 9.102, 20.035], [4.562, 10.719, 18.038], [6.498, 9.109, 22.232], [2.653, 7.368, 21.742], [0.132, 3.861, 21.936], [2.621, 2.111, 23.697], [3.909, 7.36, 23.327], [5.061, 2.108, 23.754], [2.936, 7.364, 19.624], [9.58, 3.791, 18.277], [7.871, 9.108, 23.704], [5.478, 5.563, 18.44], [9.914, 6.908, 14.022], [0.777, 5.091, 12.33], [5.1, 2.164, 16.115], [2.833, 4.773, 15.933], [9.691, 5.9, 16.81], [0.511, 2.106, 14.113], [0.112, 9.09, 13.98], [3.259, 0.877, 14.821], [4.088, 9.058, 19.858], [4.249, 4.003, 17.954], [1.683, 0.376, 18.056], [8.3, 7.428, 15.922], [6.847, 3.906, 18.021], [5.417, 0.956, 13.892], [8.497, 10.693, 16.269], [6.96, 9.961, 12.88], [7.606, 1.991, 15.128], [6.238, 5.92, 12.83], [8.683, 3.896, 16.22]]}, "run_times": ["melt and quench of 2 cells with the learned potential PET-MAD, 64 runs (163 atoms): 2,127 to 6,183 s each on 4 vCPUs (AMD EPYC, Intel Xeon).", "r²SCAN relaxation in VASP, 128 runs (163 atoms): 764 to 6,133 s each on 16 vCPUs (AMD EPYC, Intel Xeon).", "HSE06 single point in VASP, 4 runs (163 atoms): 1,410 to 1,821 s each on 16 vCPUs (AMD EPYC, Intel Xeon)."]}